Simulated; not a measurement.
{"formula": "Cr5Rh6Zn", "space_group": "Immm", "property": "relaxed structure and formation energy", "method": {"name": "r²SCAN", "program": "dft", "known_error": "On magnetic metals in our tests, it missed measured formation enthalpies by 0.08 eV per atom and volumes by 2% on average. Its competing phases and elements may have used any of our builds. Put on one zero, their energies agreed within 0.13 meV per atom in nine of ten, but about one magnetic run in fifty ended in another state."}, "notes": ["A learned potential took the relaxation's first steps, and DFT finished it. No distortion of lower symmetry was looked for, except any that an order of spins or orbitals brings, so the crystal may be unstable against one.", "In our tests the cohesive energies of 22 transition metals missed by 0.4 eV per atom on average, and a compound carries its elements' errors in proportion.", "The states at the Fermi level are averaged over about 0.1 eV.", "A label such as Cr1 counts that element's sites, in the structure's order.", "The formation energy is relative to antiferromagnetic bcc Cr, fcc Rh and hcp Zn.", "Our list of phases has no other structure of this formula, so none was compared.", "r²SCAN puts the magnetic metals Cr, Fe and Co too low in energy beside many of their compounds, so one that has been made can seem unstable, most of all where that element is among its competing phases. In our tests, the formation energies of CoSb, Co₂P, Zr₂Co, HfCo₂, FeGe, FeSi and Cr₃Si lay about 0.1 to 0.2 eV per atom above measured ones, but those of Pt's alloys with Cr or Fe (CrPt₃, FePt, FePt₃ and Fe₃Pt) lay about as far below.", "r²SCAN can give a metal moments that are too large, or that the real one lacks, and can choose the wrong order.", "r²SCAN's large moments on Cr made several metals' volumes over 5% too large in our tests."], "structure": {"cell": {"a": 3.883, "b": 7.18, "c": 11.67}, "sites": [["Cr", "2a", 0, 0, 0], ["Cr", "4i", 0, 0, 0.3283], ["Cr", "4j", 0.5, 0, 0.1634], ["Rh", "4h", 0, 0.2435, 0.5], ["Rh", "8l", 0, 0.2527, 0.1662], ["Zn", "2d", 0.5, 0, 0.5]], "relaxed_in": "r²SCAN", "before_relaxation": {"source": "a calculated one from the Alexandria database", "space_group": "Immm", "cell": {"a": 3.856, "b": 7.172, "c": 11.7}, "sites": [["Cr", "2a", 0, 0, 0], ["Cr", "4i", 0, 0, 0.3247], ["Cr", "4j", 0.5, 0, 0.1585], ["Rh", "4h", 0, 0.2472, 0.5], ["Rh", "8l", 0, 0.2497, 0.168], ["Zn", "2d", 0.5, 0, 0.5]]}}, "values": {"formation_energy_eV_per_atom": -0.18, "energy_above_hull_meV_per_atom": 34, "cohesive_energy_eV_per_atom": 4.48, "band_gap_eV": 0.0, "states_at_fermi_level_per_eV_per_atom": 0.92, "unenhanced_sommerfeld_coefficient_mJ_per_K2_per_mol_of_atoms": 2.17, "density_g_per_cm3": 9.62, "volume_Å3_per_atom": 13.55, "magnetic_order": "antiferromagnetic", "kind_of_order_is_decided_in_this_method": true, "net_moment_μB_per_formula_unit": 0.0, "dimensions_of_bonding": 3, "is_polar": false, "nearest_neighbours_Å": {"Rh–Zn": 2.61, "Cr–Rh": 2.62}, "neighbours": {"Cr1": "8 Rh (4 at 2.66 and 4 at 2.68 Å) and 4 Cr at 2.72 Å [cuboctahedron]", "Cr2": "8 Rh (2 at 2.62, 4 at 2.63 and 2 at 2.66 Å), 2 Cr at 2.73 Å and 2 Zn at 2.79 Å [cuboctahedron]", "Cr3": "8 Rh (2 at 2.65, 4 at 2.66 and 2 at 2.67 Å) and 4 Cr (2 at 2.72 and 2 at 2.73 Å) [cuboctahedron]", "Rh1": "2 Zn at 2.61 Å, 6 Cr (2 at 2.65, 2 at 2.66 and 2 at 2.68 Å) and 4 Rh at 2.74 Å [cuboctahedron]", "Rh2": "7 Cr at 2.62 to 2.67 Å, 1 Zn at 2.63 Å and 4 Rh (2 at 2.74 and 2 at 2.76 Å) [cuboctahedron]", "Zn": "8 Rh (4 at 2.61 and 4 at 2.63 Å) and 4 Cr at 2.79 Å [cuboctahedron]"}, "shortest_distances_of_other_pairs_Å": {"Zn–Zn": 3.88}, "lowest_mixture_of_other_formulas": [{"formula": "CrRh", "space_group": "Pmma", "share_of_atoms": 0.667, "formation_energy_eV_per_atom": -0.159, "structure_is_by_analogy": true}, {"formula": "CrRh2Zn", "space_group": "Fm-3m", "share_of_atoms": 0.333, "formation_energy_eV_per_atom": -0.324, "structure_is_by_analogy": true}], "energy_above_that_mixture_meV_per_atom": 34}, "notes_on_the_results": {"notes": ["The hull is built from a list of measured and predicted phases of these elements, in the same method. Most of those were relaxed by a learned potential and then loosely by DFT, which in a few left the potential's cell as it was. Where a further search of such a phase's structure and magnetic order ended lower and lowers the hull, that result counts."]}, "run_times": {"relaxation_and_ground_state": ["The learned potential PET-OMat, first guess at the structure, which DFT may not use (12 atoms): 8 s on 4 vCPUs (AMD EPYC).", "r²SCAN single point, 13 runs: from 7 s (12 atoms, 243 k-points, light settings) to 23 s (12 atoms, 243 k-points, spin-polarised, light settings) on 4 vCPUs (AMD EPYC), summing to 3.6 min.", "r²SCAN single point, 30 runs (spin-polarised): from 8 s (12 atoms, 300 k-points, light settings) to 2.3 min (24 atoms, 216 k-points, light settings) on 16 vCPUs, summing to 19 min.", "r²SCAN relaxation, 11 runs (spin-polarised): from 36 s (24 atoms, 120 k-points, 5 steps) to 2.2 min (24 atoms, 120 k-points, 12 steps) on 16 vCPUs, summing to 12 min.", "r²SCAN single point with band energies (24 atoms, 270 k-points, bands at 150 k-points, spin-polarised): 74 s on 16 vCPUs (AMD EPYC).", "Together these used 9.0 vCPU-hours."]}}